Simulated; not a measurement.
{"formula": "CdZn4Te4S", "space_group": "Imm2", "property": "quasiparticle band gap", "method": {"name": "G₀W₀ from r²SCAN, without phonons or spin–orbit coupling, but for the values that name the coupling", "program": "dft", "known_error": "In our tests on 16 semiconductors with heavy atoms, none an oxide, G₀W₀ from r²SCAN missed the measured band gap by 0.2 eV on average without spin–orbit coupling, and by 0.13 with it."}, "notes": ["For the gap with spin–orbit coupling, each band edge is moved as the coupling moves it in r²SCAN.", "The DFT code gives the quasiparticle levels, and our own scripts extrapolate them in plane waves and k-points and interpolate them onto a denser mesh of k-points.", "Coordinates of k are in the reciprocal axes of the conventional cell."], "caution": "Some of these results are doubtful; see the notes after them.", "values": {"band_gap_eV": 2.24, "gap_type": "direct, or nearly so", "valence_top_at": "Γ", "conduction_bottom_at": "Γ", "least_direct_gap_eV": 2.24, "numerical_error_eV": 0.06, "quasiparticle_weight_at_valence_top": 0.78, "quasiparticle_weight_at_conduction_bottom": 0.8, "gap_between_the_same_states_in_r²SCAN_eV": 1.57, "gap_between_the_same_states_with_bare_exchange_eV": 7.6, "band_gap_with_spin_orbit_eV": 2.05, "gap_type_with_spin_orbit": "direct", "least_direct_gap_with_spin_orbit_eV": 2.05}, "structure": {"cell": {"a": 4.276, "b": 21.19, "c": 6.039}, "sites": [["Cd", "2a", 0, 0, 0], ["Zn", "4d", 0, 0.2031, 0.0543], ["Zn", "4d", 0, 0.4078, 0.0528], ["Te", "4d", 0, 0.1009, 0.3018], ["Te", "4d", 0, 0.3045, 0.3023], ["S", "2b", 0, 0.5, 0.2638]], "relaxed_in": "r²SCAN+rVV10", "starting_structure": "a calculated one, made by putting other elements into a structure from the Materials Project or the Crystallography Open Database and relaxing it with the learned potential PET-OMat"}, "ground_state": {"method": "r²SCAN+rVV10", "program": "dft", "energy_above_hull_meV_per_atom": 28, "band_gap_eV": 1.54, "band_gap_with_spin_orbit_eV": 1.34, "magnetic_order": "none"}, "notes_on_the_results": {"notes": ["G₀W₀ starts from r²SCAN without rVV10, whose gap on this structure is 1.57 eV.", "Other k-points, in another valley or along a flat band, lie so near an edge in energy that whether the gap is direct is too close to tell. Taken at face value, the valence band is 0.03 eV lower at the zone-boundary point k = (0, 1, 0) than at Γ.", "On 25 k-points, with the screening and the empty bands cut off at 100 eV, G₀W₀'s gap is an unconverged 2.22 eV. Extrapolating the mesh, from 15 and 25 points, changes that by +0.02 eV. Extrapolating the basis, by runs with harder PAW files and cutoffs of up to 260 eV on a coarser mesh, and by a remainder that is fitted to higher cutoffs in small cells, changes it by 0.00 eV. The numerical error is about ±0.06 eV, mostly from the basis."]}, "run_times": {"this_property": ["G₀W₀@r²SCAN quasiparticle energies with their ground state, 3 runs (10 atoms): from 41 s (2×2×2 k-mesh, 690 bands, 100 eV screening cutoff) to 2.1 min (15 k-points, 690 bands, 100 eV screening cutoff) on 4 vCPUs (Intel Xeon), summing to 4.2 min.", "G₀W₀@r²SCAN quasiparticle energies with their ground state, 2 runs (10 atoms): 24 s (2×2×2 k-mesh, 1,402 bands, 165 eV screening cutoff) and 58 s (25 k-points, 690 bands, 100 eV screening cutoff) on 16 vCPUs (AMD EPYC).", "G₀W₀@r²SCAN quasiparticle energies with their ground state (10 atoms, 2×2×2 k-mesh, 2,690 bands, 260 eV screening cutoff): 47 s on 60 vCPUs (Intel Xeon).", "r²SCAN+rVV10 single point with band energies (10 atoms, 36 k-points, bands at 9 k-points): 23 s on 4 vCPUs (Intel Xeon Platinum 8375C).", "r²SCAN single point (10 atoms, 36 k-points): 5 s on 4 vCPUs (AMD EPYC 9R45).", "r²SCAN single point (10 atoms, 200 k-points): 8 s on 16 vCPUs (Intel Xeon).", "r²SCAN single point with band energies, 2 runs (10 atoms, 36 k-points): 15 s (bands at 4 k-points) and 32 s (bands at 60 k-points) on 4 vCPUs (Intel Xeon).", "r²SCAN+SOC single point with band energies (10 atoms, 36 k-points, with a search for the band edges over many further k-points): 13 s on 16 vCPUs (AMD EPYC).", "Together these used 96 vCPU-minutes."]}}